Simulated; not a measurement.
{"formula": "Ba3Cu2Zn2As4", "space_group": "P-3m1", "property": "dielectric response", "method": {"name": "r²SCAN perturbation theory for the field, and r²SCAN+rVV10 finite displacements for the vibrations, at 0 K", "program": "dft", "known_error": "In our tests against measurements, in r²SCAN, electronic permittivities were typically 5% off (81 crystals)."}, "notes": ["HSE06, or a U, can also open a gap in a crystal that is really a metal, and an insulator's response then doesn't apply to it."], "caution": "The crystal's structure or ground state is in some doubt; see the notes after the results.", "structure": {"cell": {"a": 4.295, "c": 16.722}, "sites": [["Ba", "1a", 0, 0, 0], ["Ba", "2c", 0, 0, 0.2753], ["Cu", "2d", "1/3", "2/3", 0.1381], ["Zn", "2d", "1/3", "2/3", 0.5566], ["As", "2d", "1/3", "2/3", 0.4027], ["As", "2d", "1/3", "2/3", 0.8624]], "relaxed_in": "r²SCAN+rVV10", "starting_structure": "a calculated one from the Alexandria database"}, "values": {"static_permittivity": null, "electronic_permittivity": null, "ionic_permittivity": null, "refractive_index": null, "principal_refractive_indices": null, "birefringence": null, "reflectance_below_the_gap": null, "electronic_polarisability_Å3_per_formula_unit": null, "static_permittivity_tensor": null, "electronic_permittivity_tensor": null, "born_charges_e": null, "infrared_active_frequencies_cm-1": null, "permittivity_that_each_adds": null, "other_optical_frequencies_cm-1": null, "highest_polar_longitudinal_frequency_cm-1": null}, "ground_state": {"method": "r²SCAN+rVV10", "program": "dft", "energy_above_hull_meV_per_atom": 21, "magnetic_order": "none"}, "notes_on_the_results": {"notes": ["No permittivity is given. In r²SCAN+rVV10 the crystal has no gap, so it screens a steady field completely.", "The crystal has no gap in r²SCAN+rVV10, and a separate run found one of 0.42 eV in HSE06.", "The remaining notes are on the crystal's structure and ground state.", "The ground state's bands, in r²SCAN+rVV10, touch or overlap only slightly, and that functional can close a real gap."]}}